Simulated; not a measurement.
{"formula": "La3Mg4Cu4", "space_group": "Immm", "property": "plasma frequency and Fermi velocity", "method": {"name": "r²SCAN", "program": "The DFT code and BoltzTraP2 26.3.1", "known_error": "In our tests on 28 metals, its plasma frequencies missed the measured ones by 13% in the median and were mostly too high, most of all in the magnets Fe and FeSn, at 1.7 and 2.6 times the measured."}, "notes": ["BoltzTraP2 interpolated the bands from 1151 irreducible k-points. The sums over the Fermi surface are at 300 K, without spin–orbit coupling. The plasma frequency is Drude's, unscreened. All electrons are taken to have one mean free path λ, which isn't calculated. Correlations that make electrons heavier are left out."], "values": {"plasma_frequency_eV": 3.37, "rms_fermi_velocity_1e5_m_per_s": 3.65, "resistivity_times_mean_free_path_1e-16_ohm_m2": 17.1, "lowest_plasma_frequency_eV": 3.0, "highest_plasma_frequency_eV": 3.96, "resistivity_times_mean_free_path_along_best_axis_1e-16_ohm_m2": 12.7, "resistivity_times_mean_free_path_along_worst_axis_1e-16_ohm_m2": 21.3}, "structure": {"cell": {"a": 3.997, "b": 8.239, "c": 15.105}, "sites": [["La", "2a", 0, 0, 0], ["La", "4j", 0.5, 0, 0.3878], ["Mg", "8l", 0, 0.3123, 0.3234], ["Cu", "4h", 0, 0.2042, 0.5], ["Cu", "4i", 0, 0, 0.2351]], "relaxed_in": "r²SCAN", "starting_structure": "a calculated one from the Alexandria database"}, "ground_state": {"method": "r²SCAN", "program": "dft", "energy_above_hull_meV_per_atom": 50, "magnetic_order": "none"}, "notes_on_the_results": {"notes": ["The plasma frequency is 3.96 eV along a, 3.05 along b and 3.00 along c, with a root mean square of 3.37. On their own k-mesh, these sums have 0.74 states per eV and atom at the Fermi level.", "The resistivity times λ is 12.7 × 10⁻¹⁶ Ω m² along a, 20.2 along b and 21.3 along c, with a harmonic mean of 17.1."]}, "run_times": {"this_property": ["r²SCAN single point with band energies, 7 runs (11 atoms, 192 k-points): from 10 s (bands at 188 k-points) to 62 s (bands at 1,151 k-points) on 16 vCPUs (AMD EPYC), summing to 3.4 min.", "BoltzTraP2, band interpolation and Boltzmann transport, 4 runs (11 atoms, 8 bands): from 3 s (60 irreducible k-points) to 11 s (1,151 irreducible k-points) on 4 vCPUs (Intel Xeon), summing to 23 s.", "Together these used 56 vCPU-minutes."]}}